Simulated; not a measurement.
{"material": "amorphous Hf₀.₆B₀.₄O₁.₈ on GaN", "family": "amorphous insulators on GaN and silicon carbide", "design": {"channel": "GaN", "host": "Hf", "guest": "B", "share": 0.4, "nitrogen": 0}, "what": "band alignment of amorphous Hf₀.₆B₀.₄O₁.₈ on GaN(0001)", "method": "The line-up is the mean of 10 stacks in r²SCAN, and the insulator's edges are the median of 6 vibrating cells in dielectric-dependent PBE0. All were quenched with the learned potential PET-MAD. The channel's edges are HSE06's, with spin–orbit coupling. The code is our DFT code, but for the channel's lattice and spin–orbit shift and the permittivity, which are VASP's. The interfaces are abrupt, with no interlayer. A stack has a gap if r²SCAN gives it over 0.3 eV at its one k-point. The others are averaged in, and the barriers are unsound if they are the majority. The optical permittivity is from r²SCAN in VASP.", "check_against_measurements": {"summary": "Barriers for holes were compared with 18 photoemission values from three groups, mostly of simple oxides on GaN. A change of insulator within one group's values was 0.63 eV off, against 1.03 eV for predicting no change, but among the metal oxides alone it was hardly better than predicting no change. Barriers for electrons failed the same check (1.6 eV off, no better than no change), and oxynitrides, the interface's own dipole and the other properties are unchecked.", "properties": {"barrier for holes": {"bar": "missed, with an error in a change of 0.63 eV, where 0.5 was allowed and predicting no change gives 1.03", "least_change_taken_as_resolved": "0.65 eV"}}, "failed": {"barrier for electrons": "an error in a change of 1.63 eV, against a bar of 0.50 and 1.60 for predicting no change"}}, "known_limit": "Against 12 measured cases on GaN and SiC, ten of this method's conduction edges were within about 0.8 eV, as often high as low. MgO's was about 3 eV too low, and that of an oxide of Al and Ti 1.5 eV too high. So a change in the barrier for electrons between insulators was no better than predicting none.", "caveats": ["By our own rule, a cell is partly crystallised if its cations' strongest Bragg peak is over half a perfect crystal's. Glassy ones have 0.15 to 0.4 of it, and some lie between.", "The hybrid's gaps of these glasses can miss those of real films by about 2 eV either way. Silica's is 9.9 eV against a measured 8.9 (Afanas'ev and Stesmans, 2000), and MgO's barriers on GaN are 2.3 eV for holes and 0.1 for electrons, against a measured 1.2 and 2.8 (Supardan and colleagues, 2019)."], "against_photoemission": "This very pair wasn't compared. In the check's HfO₂ on GaN, the barrier for holes is 0.31 eV above the median of 2 series of measurements (whose values span 1.3 eV). This design may miss by another amount.", "percent_of_stacks_with_a_gap": 100.0, "channel_gap_ev": 3.154, "values": {"electron_barrier_ev": 2.613, "hole_barrier_ev": 1.244, "insulator_gap_ev": 7.011, "density_g_cm3": 6.432, "optical_permittivity": 3.334}, "standard_errors_of_sampling": {"electron_barrier_ev": 0.135, "hole_barrier_ev": 0.097, "insulator_gap_ev": 0.139, "density_g_cm3": 0.106, "optical_permittivity": 0.061}, "partly_crystallised_but_counted_with_the_rest": {"stacks": "0 of 10", "cells_of_the_glass": "0 of 6"}, "definitions": "The barrier for holes is the channel's valence edge less the insulator's, and that for electrons is the insulator's conduction edge less the channel's. By our own rule, the glass's valence edge passes over one filled level for every 20 anions, which in oxides usually puts it 0.2 to 0.7 eV under the highest, and with nitrogen can put it further. Its conduction edge passes over up to as many empty levels that are spread over fewer than ten atoms.", "run_times": ["r²SCAN and HSE06 on the channel's crystal in our DFT code (4 atoms): 11 s on 16 vCPUs (Intel Xeon).", "melt, quench and vibrations of the glass with PET-MAD, 6 runs (112 atoms): 1,293 to 2,456 s each on 4 vCPUs (AMD EPYC, Intel Xeon).", "r²SCAN relaxation of the glass in our DFT code, 6 runs (112 atoms): 254 to 1,064 s each on 16 vCPUs (AMD EPYC, Intel Xeon).", "levels of the glass in our DFT code, once with HSE06 and twice with dielectric-dependent PBE0, 6 runs (112 atoms): 406 to 943 s each on 16 vCPUs (AMD EPYC, Intel Xeon).", "melt and quench of the insulator on the channel with PET-MAD, 10 runs (289 atoms): 591 to 1,967 s each on 16 vCPUs (AMD EPYC, Intel Xeon).", "r²SCAN relaxation of the stack in our DFT code, 10 runs (379 atoms): 438 to 1,733 s each on 16 vCPUs (Intel Xeon)."]}